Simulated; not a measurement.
{"formula": "MoMnAl2", "space_group": "P4mm", "property": "magnetocrystalline anisotropy and orbital moments", "method": {"name": "r²SCAN with spin–orbit coupling, in the projected form, by second variation, summed by tetrahedra", "program": "dft", "known_error": "On 20 ferromagnetic metals in our tests, given their measured structures and orders, it had the measured easy direction for 16 and the anisotropy constant within a factor of two for 10, but another order can reverse its sign. r²SCAN has no unique form for spins that can tilt. On 60 random magnets with small cells, in the DFT code but with smearing, older PAW data and coarser k-meshes, the spin–orbit part in its multicollinear form, which we trust less, differed from the projected form's by a median of 21%, and had the other sign for 6. In the projected form, second variation came within 10% of self-consistent runs for 56 of the 58 of those that had both."}, "notes": ["In the calculated order, spins are opposed in all of the Mn–Mn pairs at 3.02 Å and in none at 4.27 Å. The real crystal's pattern can be another.", "The anisotropy is for 0 K, and includes the dipolar energy."], "caution": "The crystal's structure or ground state is in some doubt; see the notes after the results.", "structure": {"cell": {"a": 3.017, "c": 5.973}, "sites": [["Mo", "1a", 0, 0, 0], ["Mn", "1b", 0.5, 0.5, 0.2371], ["Al", "1a", 0, 0, 0.4595], ["Al", "1b", 0.5, 0.5, 0.7349]], "relaxed_in": "r²SCAN", "starting_structure": "a calculated one from the Alexandria database"}, "values": {"anisotropy_constant_MJ_per_m3": -0.1, "anisotropy_energy_meV_per_magnetic_atom": -0.036, "easy_plane_at_right_angles_to": "c", "direction_is_clear_of_the_k_point_error": true}, "ground_state": {"method": "r²SCAN", "program": "dft", "energy_above_hull_meV_per_atom": 182, "magnetic_order": "antiferromagnetic", "kind_of_order_is_decided_in_this_method": false}, "notes_on_the_results": {"notes": ["Spin–orbit coupling is added to the collinear state by second variation. In r²SCAN the spin moments within atomic spheres are Mn ±0.52 μB.", "The spins lie in the plane at right angles to c. Along c they cost 0.0356 meV per magnetic atom more, so K = −0.105 MJ/m³, to within about 0.012 from the k-points and how they are summed.", "In meV per magnetic atom, the energy along a less that along c is made of −0.0306 from spin–orbit coupling in second variation with smearing, −0.0058 from removing the smearing and +0.0009 from the dipolar fields between the atoms (without a sample's shape). Half the change in each element's spin–orbit energy is Mo −0.0046, Mn −0.0254, Al +0.0001. That splits what two elements cause together equally between them, and would add up to the first part if second order were exact.", "Orbital moments projected on orthogonalised (Löwdin) atomic orbitals are all under 0.002 μB.", "The dipolar part is summed over the spin density of the run without spin–orbit coupling. It leaves out each atom's field on itself, taking an atom to be all the points that lie nearest to it. With touching spheres as the atoms, it would be +0.0008 meV per magnetic atom, in place of +0.0009.", "In its projected form, r²SCAN sees the spin density only along the direction that is being tested, so a tilt of the spins away from that direction has no exchange field.", "The moments in this calculation differ from the ground state's by up to 0.10 μB, so it may be in another electronic state, with another anisotropy.", "The finest k-mesh has 3,456 points. The directions' energies are summed on it by tetrahedra, which have no smearing but converge more slowly with the k-mesh. The density, the spin and orbital moments and the elements' shares have a Gaussian smearing of 0.1 eV. The PAW data and the cutoff, of 528 eV, are the defaults of the DFT code.", "The remaining notes are on the crystal's structure and ground state.", "The magnetic order is undecided, since the lowest states are too close to rank with confidence. DFT often gives a metal weak moments that the real one lacks, so this one's may not be real."]}, "run_times": {"this_property": ["r²SCAN single point (8 atoms, 432 k-points, spin-polarised): 41 s on 4 vCPUs (Intel Xeon).", "NumPy and SciPy, dipolar sum over the spin density: 6 s on 4 vCPUs (Intel Xeon).", "r²SCAN single point with force-theorem magnetic anisotropy, continued from the converged state (8 atoms, 432 k-points, 3,456-point k-mesh for the non-self-consistent bands, spin-polarised): 4.0 min on 4 vCPUs (Intel Xeon).", "Together these used 19 vCPU-minutes."]}}